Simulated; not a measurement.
{"formula": "Mg2AgZn3", "space_group": "Fmmm", "property": "orbital make-up of the electronic states", "method": {"name": "r²SCAN, with Löwdin's projections of the states", "program": "our DFT code", "known_error": "In our tests on 61 crystals, our DFT code and VASP agreed within 0.05 eV on a centre and 1 point on a share nine times in ten, but another choice of orbitals often changes a share by 10 to 60% of itself, and typically moves a centre by 0.1 eV, or by 0.3 for an early metal's d and 0.7 for a metal's p."}, "notes": ["Our DFT code projects the states on free atoms' orbitals, made orthogonal by Löwdin's method, and our own script averages over energy, so counts and shares are approximate.", "A shell's centre is the mean energy of the middle 80% of its filled states, over all its element's atoms, and its marks are the means around their 10% and 90% points. Its count includes its share of the bonds, so a formally empty shell has one too.", "In our tests against measurement (in arXiv:1505.05245 and arXiv:2007.11150), r²SCAN put the d states of Zn and Cd 1.6 to 3.2 eV too high.", "Energies are from the Fermi level, and states are counted down to −12 eV, or −17 for Zn 3d. A shell may have gaps between its marks, so its centre is a mean and needn't be a level. Weight in a distant band can pull a mark far out, and the centre too.", "Densities of states are of both spins, and are converged to about 5%, except beside narrow peaks and in dips. Those at the Fermi level are averaged over about 0.1 eV, so beside a steep edge they take in its tail."], "caution": "Some of these results are doubtful; see the notes after them.", "structure": {"cell": {"a": 5.948, "b": 8.863, "c": 15.352}, "sites": [["Mg", "8f", 0.25, 0.25, 0.25], ["Mg", "8g", 0.2491, 0, 0], ["Ag", "8i", 0, 0, 0.1666], ["Zn", "8i", 0, 0, 0.3365], ["Zn", "16m", 0, 0.2455, 0.4183]], "relaxed_in": "r²SCAN", "starting_structure": "a calculated one from the Alexandria database"}, "values": {"filled_shells": {"Ag 4d": {"electrons_per_atom": 9.9, "centre_eV": -5.5, "lower_mark_eV": -6.5, "upper_mark_eV": -4.7}, "Zn 3d": {"electrons_per_atom": 10.0, "centre_eV": -7.73, "lower_mark_eV": -8.1, "upper_mark_eV": -7.3}}, "states_at_the_fermi_level_per_eV_per_atom": 0.24, "mean_states_per_eV_per_atom_in_ranges_from_the_fermi_level": {"−1.5 to 0 eV": 0.28, "−0.3 to 0 eV": 0.26, "0 to 0.3 eV": 0.24, "0 to 1.5 eV": 0.27}, "shares_at_the_fermi_level_percent": {"Ag 4d": 2, "Zn 3d": 1, "the rest": 97}, "states_at_the_fermi_level_per_eV_per_atom_of_its_element": {"Ag 4d": 0.025, "Zn 3d": 0.004}}, "ground_state": {"method": "r²SCAN", "program": "our DFT code", "energy_above_hull_meV_per_atom": 62, "magnetic_order": "none"}, "notes_on_the_results": {"notes": ["Within 1.5 eV of the Fermi level the density of states, per eV and atom and averaged over about 0.1 eV, is highest (0.34) at the upper end of that range. Within 1.5 eV of the Fermi level it is lowest (0.24) at +0.10 eV.", "The rest of the states lies in shells that aren't named, such as most elements' outer s, or in no orbital, as between the atoms. At the Fermi level it is so large that the named shells are a poor description. Most metals' empty p shells aren't projected on, so their neighbours' counts and shares take in part of that weight.", "The remaining notes are on the crystal's structure and ground state.", "The crystal lies 62 meV per atom above another structure of this formula, one from Alexandria in space group R-3m."]}, "run_times": {"this_property": ["Our DFT code, r²SCAN single point with density of states (12 atoms, 8×8×8 k-mesh, 14×14×14 k-mesh for the density of states): 72 s on 16 vCPUs (Intel Xeon)."]}}